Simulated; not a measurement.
{"formula": "C14H12N4O3S", "space_group": "P2_1", "property": "effective masses", "method": {"name": "r²SCAN+rVV10 without spin–orbit coupling or phonons, as the bare bands' conductivity masses, averaged over each edge's carriers at 300 K", "program": "The DFT code and BoltzTraP2 26.3.1"}, "notes": ["A carrier's mass is the harmonic mean over directions.", "The distance to the next band is the least at one k-point, among the states within 0.1 eV of the edge.", "A density-of-states mass gives the effective density of states at 300 K, and can lie under the conductivity mass where a band isn't parabolic.", "Values are capped at 50 mₑ. A heavier mass is only rough, and the interpolation's noise can make it far too light.", "Coordinates of k are in the reciprocal axes of the conventional cell.", "The remaining notes are on the crystal's structure and ground state.", "In a crystal of molecules, the gap in r²SCAN+rVV10 was typically 35 to 45% narrower than by G₀W₀ in our tests."], "values": {"electron_mass_mₑ": 22, "electron_masses_by_direction_mₑ": {"along b": 9.0, "at 11° from [101]": "over 50", "at 9° from [10−1]": "over 50"}, "electron_density_of_states_mass_mₑ": 15, "effective_density_of_conduction_states_at_300_K_per_cm3": 1.5e+21, "conduction_bottom_at": "Γ", "distance_to_the_next_conduction_band_eV": 0.0, "hole_mass_mₑ": 6.3, "hole_masses_by_direction_mₑ": {"at 5° from the normal to the bc plane": 3.3, "at 5° from c": 8.6, "along b": 20}, "hole_density_of_states_mass_mₑ": 5.7, "effective_density_of_valence_states_at_300_K_per_cm3": 3.4e+20, "valence_top_at": "zone-boundary point k = (0, 0, 0.5)", "distance_to_the_next_valence_band_eV": 0.0}, "structure": {"cell": {"a": 7.581, "b": 10.836, "c": 7.93, "beta": 102.35}, "sites": [["C", "2a", 0.0407, 0, 0.0988], ["C", "2a", 0.0462, 0.1295, 0.1106], ["C", "2a", 0.0775, 0.5702, 0.4888], ["C", "2a", 0.0908, 0.1148, 0.6306], ["C", "2a", 0.1752, 0.9268, 0.1954], ["C", "2a", 0.1947, 0.8953, 0.7107], ["C", "2a", 0.1864, 0.1904, 0.2196], ["C", "2a", 0.2184, 0.0323, 0.7256], ["C", "2a", 0.2449, 0.2868, 0.7517], ["C", "2a", 0.3177, 0.9868, 0.3056], ["C", "2a", 0.3212, 0.117, 0.3166], ["C", "2a", 0.3641, 0.0898, 0.8354], ["C", "2a", 0.3796, 0.2162, 0.8517], ["C", "2a", 0.4422, 0.5352, 0.5137], ["H", "2a", 0.0618, 0.6816, 0.9696], ["H", "2a", 0.0735, 0.457, 0.9871], ["H", "2a", 0.059, 0.4872, 0.561], ["H", "2a", 0.0569, 0.8698, 0.6508], ["H", "2a", 0.2308, 0.8508, 0.8367], ["H", "2a", 0.1364, 0.6442, 0.5756], ["H", "2a", 0.1707, 0.8269, 0.1903], ["H", "2a", 0.1926, 0.2901, 0.2273], ["H", "2a", 0.2516, 0.3865, 0.7613], ["H", "2a", 0.2831, 0.8573, 0.6314], ["H", "2a", 0.494, 0.257, 0.9379], ["H", "2a", 0.4865, 0.7298, 0.512], ["O", "2a", 0.2507, 0.6383, 0.2415], ["O", "2a", 0.4116, 0.5612, 0.9208], ["O", "2a", 0.4475, 0.4202, 0.1189], ["N", "2a", 0.1042, 0.2378, 0.6432], ["N", "2a", 0.4683, 0.9378, 0.4159], ["N", "2a", 0.4771, 0.1455, 0.4343], ["N", "2a", 0.4884, 0.5183, 0.0597], ["S", "2a", 0.2398, 0.529, 0.3532]], "relaxed_in": "r²SCAN+rVV10", "starting_structure": "a measured one from the Crystallography Open Database"}, "ground_state": {"method": "r²SCAN+rVV10", "program": "dft", "energy_above_hull_meV_per_atom": 341, "magnetic_order": "none"}, "notes_on_the_results": {"notes": ["Electrons, whose edge lies at Γ: 9.03 mₑ along b, 51 at 11° from [101] and 230 at 9° from [10−1], with a harmonic mean of 22.2. Their density-of-states mass, with all bands and valleys, is 15.3 mₑ. At the edge's own wavevector, the next band lies 0.09 eV higher. Among the states within 0.1 eV of the edge, that vertical distance falls to zero.", "The remaining notes are on the crystal's structure and ground state.", "Its volume ends 7% smaller than in the measured structure from which it began. The calculation leaves out thermal and zero-point expansion."], "on_the_method": {"known_error": "We have no test on crystals of molecules or on bands as narrow as its electrons' and holes', whose masses depend strongly on the functional, and whose real carriers often hop as small polarons."}}, "run_times": {"this_property": ["r²SCAN+rVV10 single point with band energies, 5 runs (68 atoms, 16 k-points): from 28 s (bands at 9 k-points) to 3.7 min (bands at 320 k-points) on 16 vCPUs (Intel Xeon), summing to 9.7 min.", "BoltzTraP2, band interpolation and Boltzmann transport (68 atoms, 6 bands, 204 irreducible k-points): 3 s on 4 vCPUs (AMD EPYC).", "Together these used 2.6 vCPU-hours."]}}